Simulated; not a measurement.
{"formula": "SrLaAl4", "space_group": "F-43m", "property": "Bader charges", "method": {"name": "r²SCAN, with Bader's analysis of the density", "program": "our DFT code", "known_error": "In our tests on over 100 crystals, our DFT code's and VASP's mean charges of an element differed by 0.01 e in the median, and by about 0.3 e at most, in perchlorates, where our DFT code's match a calculation with all the electrons."}, "notes": ["A Bader charge is not an oxidation state: in a salt it's usually smaller, and in an alloy it also counts how the atoms share the space.", "Our own script averages the atoms' charges, and gives any maximum of the density on a bond between two like atoms of a non-metal or metalloid to those atoms.", "Electrons between the atoms, as in an electride, count as an atom's unless the density has a maximum there."], "structure": {"cell": {"a": 8.184}, "sites": [["Sr", "4a", 0, 0, 0], ["La", "4c", 0.25, 0.25, 0.25], ["Al", "16e", 0.6245, 0.6245, 0.6245]], "relaxed_in": "r²SCAN", "starting_structure": "a calculated one, made by putting other elements into a structure from the Materials Project or the Crystallography Open Database and relaxing it with the learned potential PET-OMat"}, "values": {"mean_charges_e": {"Sr": 1.18, "La": 1.12, "Al": -0.57}, "mean_basin_volumes_Å3": {"Sr": 18.8, "La": 24.7, "Al": 23.4}}, "ground_state": {"method": "r²SCAN", "program": "our DFT code", "energy_above_hull_meV_per_atom": 19, "magnetic_order": "none"}, "run_times": {"this_property": ["Our DFT code, r²SCAN single point with Bader charges (6 atoms, 9×9×9 k-mesh): 9 s on 4 vCPUs (AMD EPYC)."]}}